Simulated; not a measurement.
{"formula": "LuOI", "space_group": "P4/nmm", "property": "spin–orbit splittings at the band edges", "method": {"name": "r²SCAN with spin–orbit coupling", "program": "dft", "known_error": "In our tests on 11 semiconductors with no atom heavier than tellurium, r²SCAN's split-off energies were typically 5% under the measured ones (in Carrier and Wei, arXiv:cond-mat/0403409), while its gaps are usually too narrow, and its spin splittings have had only one test against measurement (Sakano et al., arXiv:1205.3005)."}, "notes": ["The bands, and so the gap, were made self-consistent with spin–orbit coupling, with no atom moved.", "The crystal has an inversion, which with time reversal keeps every level twofold, so no band's spins are split.", "r²SCAN puts lutetium's filled 4f level too high, so it may form the valence top here or mix into it, where a real crystal's doesn't.", "Coordinates of k are in the reciprocal axes of the conventional cell.", "The remaining notes are on the crystal's structure and ground state.", "The gap in r²SCAN+rVV10 is typically 20 to 30% too narrow, by our tests.", "With spin–orbit coupling a gap in r²SCAN+rVV10 is usually too narrow, so it needn't be nearer the real one than the gap without."], "structure": {"origin_choice": 2, "cell": {"a": 3.842, "c": 9.159}, "sites": [["Lu", "2c", 0.25, 0.25, 0.116], ["O", "2a", 0.75, 0.25, 0], ["I", "2c", 0.25, 0.25, 0.6788]], "relaxed_in": "r²SCAN+rVV10", "starting_structure": "a measured one from the Crystallography Open Database"}, "values": {"r²SCAN_gap_without_the_coupling_eV": 3.68, "r²SCAN_gap_with_the_coupling_eV": 3.47, "valence_top_at": "Γ", "conduction_bottom_at": "near k = (0.44, 0.44, 0)", "valence_spin_splitting_meV": 0, "valence_spin_splitting_coefficient_α_eV_Å": 0, "conduction_spin_splitting_meV": 0, "conduction_spin_splitting_coefficient_α_eV_Å": 0}, "ground_state": {"method": "r²SCAN+rVV10", "program": "dft", "energy_above_hull_meV_per_atom": 0, "magnetic_order": "none"}, "notes_on_the_results": {"notes": ["Without the coupling, neither edge is a threefold level that lies clear of the other bands, so no split-off energy is given."]}, "run_times": {"this_property": ["r²SCAN single point, 2 runs (6 atoms): 4 s (72 k-points) and 9 s (294 k-points) on 4 vCPUs (AMD EPYC).", "r²SCAN single point with band energies, 2 runs (6 atoms, 72 k-points): 7 s (bands at 20 k-points) and 8 s (bands at 65 k-points) on 4 vCPUs (AMD EPYC).", "r²SCAN+SOC single point with band energies (6 atoms, 72 k-points, with a search for the band edges over many further k-points): 10 s on 16 vCPUs (AMD EPYC).", "Together these used 4.5 vCPU-minutes."]}}